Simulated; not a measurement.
{"formula": "La3WO6Cl3", "space_group": "P6_3/m", "property": "band gap", "method": {"name": "HSE06, without phonons or spin–orbit coupling, but for the values that name the coupling", "program": "dft"}, "notes": ["The change that spin–orbit coupling makes to the gap is from HSE06 made self-consistent with it."], "structure": {"cell": {"a": 9.446, "c": 5.447}, "sites": [["La", "6h", 0.4054, 0.0899, 0.25], ["W", "2c", "1/3", "2/3", 0.25], ["O", "12i", 0.1635, 0.5273, 0.0229], ["Cl", "6h", 0.0476, 0.8062, 0.25]], "relaxed_in": "r²SCAN", "starting_structure": "a measured one from the Crystallography Open Database"}, "values": {"band_gap_eV": 4.56, "gap_type": "direct", "valence_top_at": "Γ", "conduction_bottom_at": "Γ", "least_direct_gap_eV": 4.56, "band_gap_with_spin_orbit_eV": 4.54, "least_direct_gap_with_spin_orbit_eV": 4.54}, "measured": ["Measured: optical gap 3.84 eV (powder, diffuse reflectance)."], "ground_state": {"method": "r²SCAN", "program": "dft", "energy_above_hull_meV_per_atom": 0, "band_gap_eV": 3.6, "band_gap_with_spin_orbit_eV": 3.59, "magnetic_order": "none"}, "notes_on_the_results": {"on_the_method": {"known_error": "In our tests on 35 oxides of early transition metals to which it gave over 4 eV, HSE06's gap was always wider than the measured one, mostly an edge of absorption, by 1.0 eV on average."}}, "run_times": {"this_property": ["HSE06 single point with band energies (26 atoms, 16 k-points, bands at 3 k-points): 37 s on 16 vCPUs (AMD EPYC).", "HSE06 single point (26 atoms, 12 k-points): 20 s on 16 vCPUs (AMD EPYC).", "HSE06+SOC single point (26 atoms, 12 k-points): 2.0 min on 16 vCPUs (AMD EPYC).", "Together these used 47 vCPU-minutes."]}}